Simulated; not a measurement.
{"formula": "TaCuGaAl", "space_group": "Pmmm", "property": "optical response and colour of a metal", "method": {"name": "r²SCAN", "program": "dft", "known_error": "In our tests on 21 metals, its reflectance near 633 nm missed the measured one by 4 percentage points in the median, but by 19 to 28 in copper, TiN and AuAl₂, and in an earlier test by 38 in VN."}, "notes": ["The spectrum is that of independent particles, without local fields or spin–orbit coupling. The free electrons' damping isn't calculated, but taken as 0.1 eV. The transitions between bands are smeared by 0.1 eV, and their lifetimes, which would smooth peaks and dips, are left out.", "A reflectance is a flat surface's at normal incidence, and the colour is that of its mirror reflection in daylight. They and ε are means over polarisations. The film is free-standing and has that mean ε, and the sunlight is AM1.5G. The sphere is far smaller than the wavelength, and a value for a range is a mean over photon energy.", "r²SCAN puts the filled d bands of Cu too high, so any transitions from them begin too low, in a true metal by some tenths of an eV.", "The lowest plasmon is taken as the first energy at which ε₁ rises through zero with an ε₂ under 2, or under 5 if that zero is sharp. The strongest peak of energy loss can lie far higher. Over 8 eV ε₁ often grazes zero, so the plasmon can be many eV wide, and another zero could have counted. Its energy hasn't been tested against measurement."], "values": {"unscreened_plasma_energy_of_free_electrons_eV": 5.18, "least_unscreened_plasma_energy_over_polarisations_eV": 5.02, "polarisation_of_plasmon_and_onset": "none, as they are those of the mean ε", "lowest_plasmon_eV": 17.67, "interband_onset_eV": null, "reflectance_percent": {"450 nm": 47, "550 nm": 47, "633 nm": 46, "650 nm": 47}, "permittivity_at_633_nm": {"ε1": 7.3, "ε2": 17}, "interband_ε2": {"0.5 eV": 18, "0.75 eV": 14, "1 eV": 11, "1.25 eV": 12, "1.5 eV": 15, "2 eV": 16, "3 eV": 16, "5 eV": 13}, "colour_CIELAB": {"L*": 74, "a*": 0, "b*": 0, "C*": 0}, "sunlight_absorbed_by_an_opaque_piece_percent": 49, "daylight_through_a_10_nm_film_percent": 26, "width_of_hyperbolic_range_eV": 0.0, "absorption_of_a_small_sphere_in_water_um2_per_um3": {"400 to 700 nm": 12, "700 to 1350 nm": 7.5}, "mean_interband_ε2_from_800_to_2500_nm": 13}, "structure": {"cell": {"a": 3.79, "b": 3.887, "c": 3.958}, "sites": [["Ta", "1a", 0, 0, 0], ["Cu", "1g", 0, 0.5, 0.5], ["Ga", "1f", 0.5, 0.5, 0], ["Al", "1d", 0.5, 0, 0.5]], "relaxed_in": "r²SCAN", "starting_structure": "a calculated one from the Alexandria database"}, "ground_state": {"method": "r²SCAN", "program": "dft", "energy_above_hull_meV_per_atom": 62, "magnetic_order": "none"}, "notes_on_the_results": {"notes": ["The free electrons' plasma energy is 5.18 eV (5.3 along a, 5.2 along b and 5.0 along c). The mean ε₁ first rises through zero at 1.15 eV, but with an ε₂ of 13 that is too damped to count as a plasmon. The lowest zero that is sharp, or has little loss, is the plasmon at 17.67 eV.", "Up to 8 eV, the mean ε₂ of the transitions between bands has local peaks of 18 at 0.5 eV and 17 at 2.3 eV. It is already over 1 at 0.3 eV, the lowest energy that is looked at, so no onset is given. A clear window, in which it stays under 1 just above the plasmon, is looked for only where the plasmon lies under 5 eV.", "At 633 nm, by axis, ε is 1.7 + 20i along a, 9.4 + 17i along b and 11 + 13i along c. Depending on the polarisation, it reflects 52% along a, 46% along b and 41% along c, a contrast of 11 points.", "Between 0.5 and 5 eV, a small sphere of it in water absorbs with its most prominent peak at 1.13 eV, where its cross-section for each volume is 8.9 μm² per μm³ and ε is −3.5 + 12i for the polarisation that absorbs most. By 5 eV that cross-section has risen further, to 35. The sphere's plasmon needs ε₁ near −3.5 and a small ε₂.", "From 4.98 eV to 5.81 eV, ε₁ is negative for one polarisation and positive for another, and that is the widest of several such stretches. But to count as hyperbolic it has to be larger in size than ε₂ in both, and no such range is 0.05 eV wide. Within that stretch it comes nearest at 5.38 eV, where ε is −2.8 + 12i along a, 3.0 + 13i along b and 1.9 + 13i along c."]}, "run_times": {"this_property": ["r²SCAN single point with independent-particle optics (4 atoms, 1,024 k-points, 49 bands, k·p interpolation between the k-points): 32 s on 4 vCPUs (AMD EPYC)."]}}